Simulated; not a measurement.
{"formula": "BaSb2Xe5F22", "space_group": "Fmmm", "property": "Raman spectrum", "method": {"name": "harmonic modes at Γ, from force constants, Born charges and Raman tensors by perturbation theory in r²SCAN, with Placzek's formula for a powder's areas at 532 nm and 300 K, off resonance", "program": "The DFT code, with our own scripts for the modes, their symmetries and their areas", "known_error": "In our tests on 40 insulators, half of 110 measured Raman lines were met within 1.4%, and nine in ten within 7%; the line of largest area was the one that is measured strongest in 8 of 10 crystals (whose spectra we took from memory), and no efficiency was set against a measured one."}, "notes": ["Strongest means of largest area. Widths aren't calculated, and a narrow line may stand taller.", "Only a few kinds of bond are examined in naming a mode's motion, so it may also stretch others.", "Wavevectors q are in the reciprocal axes of the conventional cell.", "The values leave out spin–orbit coupling.", "The remaining notes are on the crystal's structure and ground state.", "The gap of a halide in r²SCAN is typically 25 to 35% too narrow, by our tests."], "caution": "Some of these results are doubtful; see the notes after them.", "values": {"lines_allowed_by_symmetry": 33, "strongest_line_cm-1": 57, "strongest_line_percent_of_area": 15, "strongest_line_efficiency_1e-9_per_cm_per_sr": 81, "total_efficiency_1e-9_per_cm_per_sr": 530, "lines": [{"frequency_cm-1": 17, "symmetry": "B3g", "area_percent_of_strongest": null, "kinetic_energy_and_motion": "F 100%; turns SbF₆ groups"}, {"frequency_cm-1": 24, "symmetry": "B1g", "area_percent_of_strongest": null, "kinetic_energy_and_motion": "F 100%; turns SbF₆ groups"}, {"frequency_cm-1": 40, "symmetry": "B3g", "area_percent_of_strongest": null, "kinetic_energy_and_motion": "F 100%; turns XeF₂ groups"}, {"frequency_cm-1": 49, "symmetry": "B1g", "area_percent_of_strongest": null, "kinetic_energy_and_motion": "F 100%; turns XeF₂ groups"}, {"frequency_cm-1": 57, "symmetry": "B2g", "area_percent_of_strongest": 100, "kinetic_energy_and_motion": "F 100%; turns XeF₂ groups"}, {"frequency_cm-1": 68, "symmetry": "B3g", "area_percent_of_strongest": 45, "kinetic_energy_and_motion": "F 100%; turns SbF₆ groups"}, {"frequency_cm-1": 79, "symmetry": "B1g", "area_percent_of_strongest": 33, "kinetic_energy_and_motion": "F 100%; turns SbF₆ groups"}, {"frequency_cm-1": 82, "symmetry": "B1g", "area_percent_of_strongest": 50, "kinetic_energy_and_motion": "F 100%; turns XeF₂ groups"}, {"frequency_cm-1": 86, "symmetry": "Ag", "area_percent_of_strongest": 9, "kinetic_energy_and_motion": "F 100%; turns SbF₆ groups"}, {"frequency_cm-1": 88, "symmetry": "B2g", "area_percent_of_strongest": "<1", "kinetic_energy_and_motion": "F 100%; turns SbF₆ groups"}, {"frequency_cm-1": 112, "symmetry": "Ag", "area_percent_of_strongest": 25, "kinetic_energy_and_motion": "F 100%; turns XeF₂ groups"}, {"frequency_cm-1": 121, "symmetry": "B3g", "area_percent_of_strongest": "<1", "kinetic_energy_and_motion": "F 100%; turns XeF₂ groups"}, {"frequency_cm-1": 127, "symmetry": "B3g", "area_percent_of_strongest": 50, "kinetic_energy_and_motion": "F 100%; turns XeF₂ groups"}, {"frequency_cm-1": 128, "symmetry": "Ag", "area_percent_of_strongest": 25, "kinetic_energy_and_motion": "F 100%; turns XeF₂ groups"}, {"frequency_cm-1": 132, "symmetry": "B2g", "area_percent_of_strongest": 18, "kinetic_energy_and_motion": "F 100%; turns XeF₂ groups"}, {"frequency_cm-1": 135, "symmetry": "B1g", "area_percent_of_strongest": 5, "kinetic_energy_and_motion": "F 100%; turns XeF₂ groups"}, {"frequency_cm-1": 268, "symmetry": "B2g", "area_percent_of_strongest": 2, "kinetic_energy_and_motion": "F 100%; bends SbF₆ groups"}, {"frequency_cm-1": 272, "symmetry": "Ag", "area_percent_of_strongest": 3, "kinetic_energy_and_motion": "F 100%; bends SbF₆ groups"}, {"frequency_cm-1": 272, "symmetry": "B1g", "area_percent_of_strongest": 5, "kinetic_energy_and_motion": "F 100%; bends SbF₆ groups"}, {"frequency_cm-1": 273, "symmetry": "B2g", "area_percent_of_strongest": "<1", "kinetic_energy_and_motion": "F 100%; bends SbF₆ groups"}, {"frequency_cm-1": 276, "symmetry": "B3g", "area_percent_of_strongest": 3, "kinetic_energy_and_motion": "F 100%; bends SbF₆ groups"}, {"frequency_cm-1": 277, "symmetry": "Ag", "area_percent_of_strongest": 5, "kinetic_energy_and_motion": "F 100%; bends SbF₆ groups"}, {"frequency_cm-1": 493, "symmetry": "B3g", "area_percent_of_strongest": 18, "kinetic_energy_and_motion": "F 100%; stretches Xe–F symmetrically"}, {"frequency_cm-1": 495, "symmetry": "Ag", "area_percent_of_strongest": 48, "kinetic_energy_and_motion": "F 100%; stretches Xe–F symmetrically"}, {"frequency_cm-1": 501, "symmetry": "Ag", "area_percent_of_strongest": 86, "kinetic_energy_and_motion": "F 100%; stretches Xe–F symmetrically"}, {"frequency_cm-1": 502, "symmetry": "B1g", "area_percent_of_strongest": 28, "kinetic_energy_and_motion": "F 100%; stretches Xe–F symmetrically"}, {"frequency_cm-1": 506, "symmetry": "Ag", "area_percent_of_strongest": 42, "kinetic_energy_and_motion": "F 100%; stretches Xe–F symmetrically"}, {"frequency_cm-1": 550, "symmetry": "B2g", "area_percent_of_strongest": 2, "kinetic_energy_and_motion": "F 100%; stretches Sb–F antisymmetrically"}, {"frequency_cm-1": 571, "symmetry": "Ag", "area_percent_of_strongest": 7, "kinetic_energy_and_motion": "F 100%; stretches Sb–F antisymmetrically"}, {"frequency_cm-1": 571, "symmetry": "B3g", "area_percent_of_strongest": 2, "kinetic_energy_and_motion": "F 100%; stretches Sb–F antisymmetrically"}, {"frequency_cm-1": 573, "symmetry": "B1g", "area_percent_of_strongest": "<1", "kinetic_energy_and_motion": "F 100%; stretches Sb–F antisymmetrically"}, {"frequency_cm-1": 633, "symmetry": "B2g", "area_percent_of_strongest": "<1", "kinetic_energy_and_motion": "F 100%; stretches Sb–F symmetrically"}, {"frequency_cm-1": 633, "symmetry": "Ag", "area_percent_of_strongest": 45, "kinetic_energy_and_motion": "F 100%; stretches Sb–F symmetrically"}], "optical_modes_by_where_symmetry_allows_them": {"Raman": "10Ag + 8B1g + 7B2g + 8B3g", "infrared": "15B1u + 15B2u + 15B3u", "neither Raman nor infrared": "9Au"}, "mean_electronic_permittivity": 2.25}, "structure": {"cell": {"a": 12.271, "b": 13.779, "c": 13.706}, "sites": [["Ba", "4a", 0, 0, 0], ["Sb", "8d", 0.25, 0, 0.25], ["Xe", "4b", 0, 0, 0.5], ["Xe", "8c", 0, 0.25, 0.25], ["Xe", "8e", 0.25, 0.25, 0], ["F", "8h", 0, 0.3544, 0], ["F", "16m", 0, 0.1787, 0.1215], ["F", "16n", 0.1227, 0, 0.1704], ["F", "16o", 0.1838, 0.1162, 0], ["F", "32p", 0.1857, 0.0971, 0.3284]], "relaxed_in": "r²SCAN", "starting_structure": "a measured one from the Crystallography Open Database"}, "ground_state": {"method": "r²SCAN", "program": "dft", "energy_above_hull_meV_per_atom": 0, "magnetic_order": "none"}, "notes_on_the_results": {"notes": ["Its lines under 50 cm⁻¹ aren't counted among the strongest, in the shares or in the efficiencies. They lie close to the laser's own line, and their areas go nearly as the inverse square of an unsure frequency. As calculated, and in percent of the strongest line above 50 cm⁻¹, those areas are 224 at 17, 3 at 24, 29 at 40 and 21 at 49 cm⁻¹.", "The line at 501 cm⁻¹ is 86% as strong as the strongest, so a small error could make them change places.", "For the three strongest lines above 50 cm⁻¹, the sites with at least 15% of the kinetic energy are: F2 (87%) in the B2g line at 57 cm⁻¹; F1 (84%) in the Ag line at 501 cm⁻¹; F4 (52%) and F2 (27%) in the B3g line at 127 cm⁻¹. An element's sites are numbered in the structure's order.", "The lowest frequency is too near zero to tell whether the crystal would distort, since for such a vibration a real one under 20 cm⁻¹ can't be told from an imaginary one.", "Its harmonic spectrum, by frozen waves, has a mode of 18i cm⁻¹ at the zone-boundary point q = (1, 0, 0), so the crystal may distort at 0 K, and all of this is for the undistorted structure."]}, "run_times": {"this_property": ["r²SCAN DFPT Γ-point phonons, permittivity and Born charges with their ground state (30 atoms, 16 k-points, further k-points of its own for the field's response): 2.6 min on 16 vCPUs (Intel Xeon).", "r²SCAN DFPT Raman tensors and χ⁽²⁾ with their ground state (30 atoms, 2×2×2 k-mesh, further k-points of its own for the field's response): 3.7 min on 16 vCPUs (Intel Xeon).", "Together these used 1.7 vCPU-hours."]}}